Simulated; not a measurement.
{"formula": "Bi2ScGaO6", "space_group": "P2_1/c", "property": "lattice thermal conductivity", "of": {"temperature_K": 300}, "method": {"name": "harmonic phonons by finite displacements in r²SCAN", "program": "Our DFT code for the forces and phonopy 4.13 for the interpolation, with our own scripts for the force constants and sums", "known_error": "In our tests of r²SCAN, 11 of 136 crystals with a measured structure had an imaginary mode, and in 7 crystals whose lowest mode was at 20i to 73i cm⁻¹, VASP's lay within 9 cm⁻¹ of it."}, "notes": ["Wavevectors q are in the reciprocal axes of the conventional cell.", "The vibrations are calculated without spin–orbit coupling, which can shift them with such heavy atoms.", "The remaining notes are on the crystal's structure and ground state.", "With spin–orbit coupling a gap in r²SCAN is usually too narrow, so it needn't be nearer the real one than the gap without."], "caution": "Some of these results are doubtful; see the notes after them.", "structure": {"cell": {"a": 5.471, "b": 5.72, "c": 9.592, "beta": 124.7}, "sites": [["Bi", "4e", 0.2405, 0.0448, 0.749], ["Sc", "2a", 0, 0, 0], ["Ga", "2d", 0.5, 0, 0.5], ["O", "4e", 0.1511, 0.1905, 0.4528], ["O", "4e", 0.2667, 0.7036, 0.4514], ["O", "4e", 0.3575, 0.0289, 0.2571]], "relaxed_in": "r²SCAN", "starting_structure": "a calculated one from the Alexandria database"}, "values": {"conductivity_W_per_m_K": null}, "ground_state": {"method": "r²SCAN", "program": "our DFT code", "energy_above_hull_meV_per_atom": 57, "magnetic_order": "none"}, "notes_on_the_results": {"notes": ["No conductivity was calculated, since the Boltzmann equation needs every phonon to be real.", "There are imaginary modes at 1 of the 8 wavevectors that were calculated. The lowest calculated mode is 34i cm⁻¹ at q = (1/2, 0, 0). It has 75% of its kinetic energy on Bi and 24% on O. O moves furthest. So the crystal would distort at 0 K, unless zero-point motion prevents it. Heat can make such a structure stable, which harmonic phonons can't show.", "The remaining notes are on the crystal's structure and ground state.", "Without spin–orbit coupling, a wide gap in r²SCAN of an oxide of Bi is typically within about 10% of the measured edge of absorption."]}, "run_times": {"this_property": ["Our DFT code, r²SCAN single point (20 atoms, 64 k-points): 28 s on 4 vCPUs (Intel Xeon).", "Our DFT code, r²SCAN single point, 144 runs: from 5 s (20 atoms, 64 k-points) to 68 s (40 atoms, 32 k-points) on 16 vCPUs, summing to 49 min.", "Our DFT code, r²SCAN DFPT permittivity and Born charges with their ground state (20 atoms, 36 k-points, further k-points of its own for the field's response): 11 s on 16 vCPUs (AMD EPYC).", "phonopy, phonon spectrum and thermal properties from given force constants (20 atoms): 5 s on 4 vCPUs (AMD EPYC).", "phonopy, phonon density of states from given force constants (20 atoms): 3 s on 4 vCPUs (AMD EPYC).", "Together these used 13 vCPU-hours."]}}